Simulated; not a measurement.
{"property": "local vibrational modes of a defect", "host": "bulk 2H-WSe₂", "formula": "WSe2", "defect": "an interstitial H paired with an interstitial H", "symbol": "H_i–H_i", "charge": "0", "space_group_of_the_host": "P6_3/mmc", "series": ["Local modes of an interstitial H paired with another defect, in bulk 2H-WSe₂", "Local modes of H_i–H_i in bulk 2H-WSe₂, by charge", "Local modes of H_i–H_i(0) across hosts"], "method": "Every value is calculated by DFT, and not measured, in the plane-wave PAW program VASP 6.6.1, and is in the meta-GGA r²SCAN unless it's under another method's name. The cell has 72 sites, on the measured lattice (Schutte et al., Journal of Solid State Chemistry, 1987, doi:10.1016/0022-4596(87)90057-0), with one mean-value k-point, a cutoff of 500 eV and the PAW files H_GW, Se_GW and W_sv_GW. Each run began with a rough one in PBEsol. The form and spin that it starts from were the lowest at this charge in HSE06, in a search of many sites, shapes and spins in our DFT code, on an earlier build, in which this charge is stable for some Fermi levels. That leaves out states whose carrier spreads into the host's bands. Such a search misses a lower form in about 4% of cases. r²SCAN relaxed that start, and moved each light atom (H#2 and H#1) by ±0.02 Å along three axes. The other force constants began as the perfect supercell's in r²SCAN, with guessed springs for new bonds. Those that a local mode needs were then calculated, by further moves along it, until at least 95% of it lay along calculated moves. That analysis is by our own code. To compare methods, the screened hybrid HSE06 and the GGAs PBEsol and RPBE were each set to relax the defect in that cell, and to move it there along the highest of those modes, up to three (only the highest of a degenerate set), allowing for a small change in their shape. All keep that one lattice. Each method's own would change its values. A stretch's anharmonic levels solve Schrödinger's equation on r²SCAN's curve along that mode alone. That leaves out its coupling to bends, rotation and the neighbours' own motion, which matters most for H between two atoms or in a strong hydrogen bond. There is no dispersion term, spin–orbit coupling, temperature or zero-point expansion of the lattice.", "lab_check": "For modes of H, r²SCAN passed a check against 43 measured lines, mostly stretches, in Si, Ge, III–V and II–VI compounds and oxides. Taking the anharmonic fundamental where one is given, it was 3.3% off on average and 12% at worst, and its changes between defects in one host were 15% off, with the right sign in all 61 that were over 3%. Ten of those stretches have only a harmonic value, which was 5% too high on average. With the same anharmonic shifts, HSE06 was about 4% off (mostly too high), PBEsol 6% (mostly too low) and RPBE 3%. Over both H and heavier atoms, 45 isotope shifts were 4.6% off. Most of the measured lines were read in abstracts, reviews and tables, and no mode in a gap of the host's bands was among them.", "known_error": "In 95 defects in oxides, nitrides and other crystals with wide gaps, a cell of about twice this size changed local modes by 0.5% on average and 2.6% at most, but for one that relaxed otherwise. A 2×2×2 k-mesh changed those of about 120 defects by 0.2% on average and 3% at most. Harder PAW files at 950 eV changed 115 defects' modes by 0.5% on average and 7% at most. Moving every atom changed three defects' by at most 0.2%. A mode near a band's edge can count as local in one cell and not in another, and one can be missed if it's weakly localised, above all in a gap, or if it lies mostly on a displaced neighbour. Under 1,000 cm⁻¹ HSE06's values, which come from its forces, are now and then rough. ", "definitions": "A local mode here lies outside the perfect crystal's phonon bands (over 1% above their top, or in a gap and 2.5% clear of them), and has at least 30% of its kinetic energy on the light atoms and their neighbours. The defect's other atoms may have modes of their own, which are given apart, and only where they were calculated and lie over 2% above the bands. The point group is that of the atoms within about 3 Å of the defect, to 0.05 Å. Modes that it makes degenerate are given as one, at their mean, since the cell's shape and its k-points can split them, and can lower the point group too. Wavenumbers are harmonic unless they're called anharmonic, and are for each element's commonest isotope. Whether a mode shows in infrared absorption or Raman scattering isn't calculated. A light atom's force constants and own wavenumbers are with every other atom held, along its three principal axes, and aren't lines of a spectrum. Its quartiles are those of the wavenumbers among which its kinetic energy along that axis is shared once all atoms move. Inside the host's bands these are rough, since they rest mostly on the perfect crystal's force constants, and are no sharp lines. A small v is a vacancy.", "structure_in_r²SCAN": {"shape": "One H lies between the sites, with 1 H at 0.75 Å and 4 Se at 2.24 to 2.64 Å. One H lies between the sites, with 1 H at 0.75 Å and 4 Se at 2.24 to 2.65 Å. Those two atoms are 0.75 Å apart.", "point_group": "Ci, but within 0.15 Å of C2h", "atoms_Å": {"H#1": "0.000 0.000 0.000", "H#2": "0.569 -0.481 -0.050"}, "largest_force_left_eV/Å": 0.008}, "electrons_in_r²SCAN": {"net_spin_μB": 0, "least_gap_within_one_spin_at_the_k_point_eV": 1.75, "energies_of_other_net_spins_above_it_unrelaxed_eV": {"2 μB": 1.71}}, "top_of_the_host's_phonon_bands_in_r²SCAN": "313 cm⁻¹, from the force constants of a perfect cell of 120 sites. Those lack the long-range field of the longest longitudinal optical waves, which may lie higher, or in a gap. Without that field a gap among the optical bands can also close, and a mode in it then isn't listed.", "local_modes": [{"r²SCAN_wavenumber_cm⁻¹": 4157, "degeneracy": 1, "lies": "1228% above the host's phonon bands", "motion": "It mainly stretches H#1–H#2.", "shares_of_its_kinetic_energy": {"H#1": 0.5, "H#2": 0.5}, "moves_for_a_longest_of_1": {"H#1": "-0.76 0.64 0.06", "H#2": "0.76 -0.64 -0.06"}, "changes_of_bonds_with_those_moves": {"H#1–H#2": 2.0}, "direction_of_H#2's_move": "86° from the c axis", "isotopes_in_r²SCAN": [{"change": "D in place of H at H#2 and H#1", "wavenumber_cm⁻¹": 2940, "shift_cm⁻¹": -1216.3, "ratio_of_H's_to_D's": 1.414}], "anharmonic_in_r²SCAN": {"fundamental_cm⁻¹": 3873, "change_from_the_harmonic_%": -6.8, "first_overtone_cm⁻¹": 7445, "fundamental_with_D_cm⁻¹": 2801, "ratio_of_H's_to_D's": 1.383, "change_in_H#2–H#1_in_Å_and_energy_in_eV": ["-0.323 4.248", "-0.161 0.628", "0.000 0.000", "0.161 0.297", "0.323 0.865", "0.484 1.446", "0.646 1.947"]}, "by_method_cm⁻¹": {"r²SCAN": 4157, "HSE06": 4199, "PBEsol": 3844, "RPBE": 4075}, "methods'_range_as_%_of_their_mean": 8.7}, {"r²SCAN_wavenumber_cm⁻¹": 696, "degeneracy": 1, "lies": "122% above the host's phonon bands", "motion": "The H₂ molecule mainly rattles as a whole.", "shares_of_its_kinetic_energy": {"H#1": 0.49, "H#2": 0.49}, "moves_for_a_longest_of_1": {"H#1": "0.04 -0.03 -1.00", "H#2": "0.04 -0.03 -1.00"}, "direction_of_H#2's_move": "3° from the c axis", "isotopes_in_r²SCAN": [{"change": "D in place of H at H#2 and H#1", "wavenumber_cm⁻¹": 497, "shift_cm⁻¹": -198.6, "ratio_of_H's_to_D's": 1.4}], "by_method_cm⁻¹": {"r²SCAN": 696, "HSE06": 710, "PBEsol": 671, "RPBE": 699}, "methods'_range_as_%_of_their_mean": 5.6}, {"r²SCAN_wavenumber_cm⁻¹": 635, "degeneracy": 1, "lies": "103% above the host's phonon bands", "motion": "The H₂ molecule mainly rattles as a whole.", "shares_of_its_kinetic_energy": {"H#2": 0.49, "H#1": 0.48}, "moves_for_a_longest_of_1": {"H#1": "-0.79 0.61 -0.05", "H#2": "-0.80 0.60 -0.05"}, "direction_of_H#2's_move": "87° from the c axis", "isotopes_in_r²SCAN": [{"change": "D in place of H at H#2 and H#1", "wavenumber_cm⁻¹": 456, "shift_cm⁻¹": -178.5, "ratio_of_H's_to_D's": 1.391}], "by_method_cm⁻¹": {"r²SCAN": 635, "HSE06": 627, "PBEsol": 616, "RPBE": 629}, "methods'_range_as_%_of_their_mean": 3.1}, {"r²SCAN_wavenumber_cm⁻¹": 617, "degeneracy": 1, "lies": "97% above the host's phonon bands", "motion": "The H₂ molecule mainly rattles as a whole.", "shares_of_its_kinetic_energy": {"H#1": 0.49, "H#2": 0.48}, "moves_for_a_longest_of_1": {"H#1": "-0.61 -0.79 0.00", "H#2": "-0.60 -0.78 0.00"}, "direction_of_H#1's_move": "90° from the c axis", "isotopes_in_r²SCAN": [{"change": "D in place of H at H#2 and H#1", "wavenumber_cm⁻¹": 444, "shift_cm⁻¹": -173.8, "ratio_of_H's_to_D's": 1.392}]}, {"r²SCAN_wavenumber_cm⁻¹": 416, "degeneracy": 1, "lies": "33% above the host's phonon bands", "motion": "The H₂ molecule turns, and its turning is far from harmonic.", "shares_of_its_kinetic_energy": {"H#1": 0.5, "H#2": 0.5}, "moves_for_a_longest_of_1": {"H#1": "0.14 0.06 0.99", "H#2": "-0.13 -0.06 -0.99"}, "direction_of_H#1's_move": "9° from the c axis", "isotopes_in_r²SCAN": [{"change": "D in place of H at H#2 and H#1", "no_value": "It then mixes with other modes, or no longer counts as local."}]}], "light_atoms_in_r²SCAN": [{"atom": "H#2", "neighbours_Å": {"H#1": 0.747}, "principal_axes": [{"axis": "-0.76 0.64 0.06", "force_constant_eV/Å²": 32.7, "own_wavenumber_cm⁻¹": 2972}, {"axis": "0.10 0.02 0.99", "force_constant_eV/Å²": 1.2, "own_wavenumber_cm⁻¹": 569}, {"axis": "0.64 0.76 -0.08", "force_constant_eV/Å²": 0.71, "own_wavenumber_cm⁻¹": 436}], "harmonic_zero_point_energy_saved_by_D_meV": 57}, {"atom": "H#1", "neighbours_Å": {"H#2": 0.747}, "principal_axes": [{"axis": "-0.76 0.64 0.06", "force_constant_eV/Å²": 32.7, "own_wavenumber_cm⁻¹": 2973}, {"axis": "0.10 0.02 0.99", "force_constant_eV/Å²": 1.2, "own_wavenumber_cm⁻¹": 569}, {"axis": "0.64 0.76 -0.08", "force_constant_eV/Å²": 0.73, "own_wavenumber_cm⁻¹": 442}], "harmonic_zero_point_energy_saved_by_D_meV": 58}], "bonds_by_method_Å": {"H#1–H#2": {"r²SCAN": 0.747, "HSE06": 0.75, "PBEsol": 0.778, "RPBE": 0.754}}, "host_crystal": {"primitive_cell_Å": ["3.2820 0.0000 0.0000", "-1.6410 2.8423 0.0000", "0.0000 0.0000 12.9600"], "supercell_matrices": {"72 sites": [[-2, 2, 0], [-4, -2, 0], [1, 0, 1]]}}, "run_times": ["r²SCAN relaxation, force constants and local modes, in VASP, in the small cell (74 atoms): 2,097 s on 32 vCPUs (AMD EPYC).", "HSE06 relaxation and displacements, in VASP, in the small cell (74 atoms): 5,619 s on 32 vCPUs (AMD EPYC).", "PBEsol relaxation and displacements, in VASP, in the small cell (74 atoms): 831 s on 16 vCPUs (AMD EPYC).", "RPBE relaxation and displacements, in VASP, in the small cell (74 atoms): 684 s on 16 vCPUs (Intel Xeon).", "r²SCAN single point at another spin, in VASP, in the small cell (74 atoms): 250 s on 32 vCPUs (AMD EPYC)."]}